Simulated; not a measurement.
{"material": "amorphous Al₀.₈P₀.₂O₁.₇ on GaN", "family": "amorphous insulators on GaN and silicon carbide", "design": {"channel": "GaN", "host": "Al", "guest": "P", "share": 0.2, "nitrogen": 0}, "what": "one cell of amorphous Al₀.₈P₀.₂O₁.₇", "formula": "Al35O75P9", "method": "Quenched from the melt with the learned potential PET-MAD, which also gave the vibrations, and relaxed with its cell in r²SCAN (our DFT code). The gap with vibrations is from one snapshot, so its difference from the gap at rest is noisy. A gap is at Γ. It passes over one filled level for every 20 anions, and up to as many empty ones that are spread over fewer than ten atoms. Our DFT code is version 0.2.0, and VASP is version 6.6.1, in our patched build r10. PET-MAD gives forces in two ways, as the gradient of its energy and by a quicker direct prediction, which needn't agree with it. This cell was quenched with the gradient, and the glasses in the method's own check against measurements with the direct forces. The optical permittivity is from r²SCAN in VASP.", "check_against_measurements": {"summary": "Barriers for holes were compared with 18 photoemission values from three groups, mostly of simple oxides on GaN. A change of insulator within one group's values was 0.63 eV off, against 1.03 eV for predicting no change, but among the metal oxides alone it was hardly better than predicting no change. Barriers for electrons failed the same check (1.6 eV off, no better than no change), and oxynitrides, the interface's own dipole and the other properties are unchecked.", "properties": {"barrier for holes": {"bar": "missed, with an error in a change of 0.63 eV, where 0.5 was allowed and predicting no change gives 1.03", "least_change_taken_as_resolved": "0.65 eV"}}, "failed": {"barrier for electrons": "an error in a change of 1.63 eV, against a bar of 0.50 and 1.60 for predicting no change"}}, "known_limit": "Against 12 measured cases on GaN and SiC, ten of this method's conduction edges were within about 0.8 eV, as often high as low. MgO's was about 3 eV too low, and that of an oxide of Al and Ti 1.5 eV too high. So a change in the barrier for electrons between insulators was no better than predicting none.", "caveats": ["By our own rule, a cell is partly crystallised if its cations' strongest Bragg peak is over half a perfect crystal's. Glassy ones have 0.15 to 0.4 of it, and some lie between.", "The hybrid's gaps of these glasses can miss those of real films by about 2 eV either way. Silica's is 9.9 eV against a measured 8.9 (Afanas'ev and Stesmans, 2000), and MgO's barriers on GaN are 2.3 eV for holes and 0.1 for electrons, against a measured 1.2 and 2.8 (Supardan and colleagues, 2019)."], "quench_ps": 13.8, "partly_crystallised": false, "density_g_cm3": 2.573, "optical_permittivity_zz": 2.392, "gap_ev": {"r2scan": 4.869, "hse06": 5.955, "dielectric_dependent_pbe0": 8.412, "dielectric_dependent_pbe0_with_vibrations": 8.121}, "cations": {"Al": {"anions_around": 4.4, "median_bond_angstrom": 1.795}, "P": {"anions_around": 4.0, "median_bond_angstrom": 1.528}}, "largest_force_left_ev_angstrom": 0.033, "structure_from_learned_potential": {"lattice_angstrom": [[11.611, 0.0, 0.0], [0.0, 11.611, 0.0], [0.0, 0.0, 11.611]], "sites_fractional": [["O", 0.332, 0.758, 0.1465], ["O", 0.4937, 0.1797, 0.3783], ["O", 0.6068, 0.5189, 0.0209], ["O", 0.7976, 0.3798, 0.7057], ["Al", 0.6398, 0.1121, 0.0638], ["O", 0.2491, 0.3678, 0.9234], ["Al", 0.8403, 0.4246, 0.5677], ["O", 0.4967, 0.7706, 0.7473], ["Al", 0.3305, 0.2806, 0.042], ["O", 0.5033, 0.7066, 0.3158], ["O", 0.69, 0.3455, 0.8867], ["O", 0.727, 0.8667, 0.9318], ["Al", 0.9947, 0.8815, 0.4709], ["O", 0.9934, 0.1299, 0.6765], ["Al", 0.236, 0.2437, 0.2526], ["O", 0.0687, 0.9523, 0.7755], ["Al", 0.3475, 0.0779, 0.6427], ["Al", 0.0968, 0.1062, 0.7803], ["Al", 0.4772, 0.9633, 0.2045], ["Al", 0.6349, 0.6947, 0.4137], ["P", 0.1252, 0.6195, 0.9009], ["O", 0.3769, 0.9151, 0.8567], ["P", 0.3884, 0.8467, 0.7434], ["Al", 0.1301, 0.402, 0.0224], ["O", 0.3649, 0.9872, 0.1001], ["Al", 0.0546, 0.1799, 0.054], ["P", 0.9144, 0.4039, 0.1503], ["O", 0.8895, 0.3363, 0.2595], ["Al", 0.5317, 0.236, 0.2346], ["O", 0.7735, 0.0449, 0.0409], ["O", 0.9498, 0.9296, 0.3238], ["Al", 0.9547, 0.1576, 0.5343], ["O", 0.7269, 0.393, 0.4728], ["O", 0.9954, 0.0902, 0.1507], ["O", 0.601, 0.3613, 0.2956], ["O", 0.0007, 0.1689, 0.3905], ["Al", 0.0314, 0.5965, 0.4998], ["Al", 0.0656, 0.8708, 0.9053], ["O", 0.5686, 0.0826, 0.1944], ["O", 0.6778, 0.2002, 0.737], ["O", 0.0509, 0.7217, 0.8647], ["O", 0.1381, 0.9399, 0.4693], ["Al", 0.1116, 0.4933, 0.2643], ["Al", 0.5827, 0.0969, 0.7913], ["O", 0.3293, 0.097, 0.491], ["O", 0.9271, 0.8149, 0.6045], ["O", 0.1219, 0.3403, 0.2884], ["O", 0.3035, 0.286, 0.3881], ["O", 0.3838, 0.2457, 0.1828], ["O", 0.1879, 0.2504, 0.096], ["O", 0.552, 0.8496, 0.1426], ["Al", 0.1723, 0.7539, 0.3585], ["P", 0.4772, 0.5082, 0.0121], ["O", 0.7468, 0.7699, 0.7435], ["O", 0.7493, 0.7837, 0.3738], ["O", 0.5204, 0.4515, 0.4758], ["O", 0.8026, 0.851, 0.1327], ["O", 0.058, 0.5133, 0.9405], ["O", 0.0351, 0.7336, 0.4228], ["O", 0.8969, 0.5723, 0.5789], ["P", 0.8156, 0.9217, 0.023], ["Al", 0.4033, 0.0281, 0.9583], ["O", 0.1926, 0.0984, 0.2883], ["O", 0.6312, 0.2585, 0.0996], ["P", 0.3914, 0.2149, 0.4503], ["O", 0.4296, 0.5808, 0.1156], ["Al", 0.0356, 0.0611, 0.2884], ["O", 0.424, 0.5549, 0.9014], ["O", 0.2934, 0.7449, 0.4592], ["O", 0.5546, 0.073, 0.9429], ["O", 0.2867, 0.7695, 0.7123], ["O", 0.3989, 0.9333, 0.3379], ["O", 0.1671, 0.9049, 0.0045], ["O", 0.2034, 0.5775, 0.8011], ["O", 0.0235, 0.487, 0.3964], ["O", 0.9137, 0.0085, 0.5302], ["Al", 0.6797, 0.3837, 0.0301], ["Al", 0.8191, 0.7044, 0.618], ["Al", 0.4602, 0.4175, 0.6156], ["Al", 0.2489, 0.884, 0.1234], ["O", 0.3606, 0.3764, 0.7364], ["O", 0.2108, 0.4736, 0.1314], ["Al", 0.2815, 0.6625, 0.5979], ["Al", 0.5396, 0.6841, 0.6288], ["O", 0.2043, 0.6602, 0.9985], ["Al", 0.4247, 0.7986, 0.4077], ["O", 0.419, 0.5805, 0.6266], ["Al", 0.947, 0.9657, 0.6748], ["O", 0.0726, 0.1628, 0.911], ["O", 0.4226, 0.2702, 0.5644], ["O", 0.5848, 0.3966, 0.7042], ["Al", 0.2625, 0.6191, 0.1329], ["P", 0.7333, 0.8885, 0.7956], ["O", 0.9352, 0.3143, 0.5228], ["Al", 0.9953, 0.3282, 0.3763], ["O", 0.8065, 0.4342, 0.0856], ["O", 0.1865, 0.6295, 0.2701], ["P", 0.6866, 0.3321, 0.7565], ["O", 0.6635, 0.5569, 0.3524], ["O", 0.235, 0.1454, 0.7231], ["O", 0.8339, 0.9679, 0.7748], ["O", 0.3495, 0.1699, 0.9381], ["Al", 0.4781, 0.7254, 0.17], ["O", 0.9856, 0.5117, 0.1723], ["O", 0.1901, 0.8771, 0.2666], ["O", 0.9918, 0.3292, 0.0632], ["Al", 0.3338, 0.2375, 0.8007], ["O", 0.5296, 0.7774, 0.5101], ["Al", 0.8321, 0.8523, 0.2781], ["Al", 0.3099, 0.4783, 0.8334], ["O", 0.6269, 0.9551, 0.7577], ["O", 0.3935, 0.936, 0.6446], ["O", 0.9338, 0.9098, 0.9748], ["P", 0.6272, 0.4393, 0.3988], ["O", 0.4476, 0.1396, 0.7416], ["O", 0.1591, 0.5893, 0.5717], ["O", 0.68, 0.6501, 0.5726], ["O", 0.4483, 0.3815, 0.0225], ["Al", 0.2486, 0.9874, 0.3759]]}, "structure_after_r2scan": {"lattice_angstrom": [[11.709, -0.121, 0.061], [-0.121, 11.296, -0.008], [0.061, -0.008, 11.823]], "sites_fractional": [["O", 0.3335, 0.7604, 0.1507], ["O", 0.4852, 0.18, 0.3751], ["O", 0.6081, 0.5273, 0.0253], ["O", 0.7956, 0.3823, 0.7024], ["Al", 0.6372, 0.1133, 0.0643], ["O", 0.2547, 0.3679, 0.9232], ["Al", 0.8359, 0.4175, 0.5637], ["O", 0.4932, 0.775, 0.7393], ["Al", 0.3324, 0.2799, 0.0442], ["O", 0.5029, 0.7031, 0.3136], ["O", 0.6889, 0.3641, 0.8832], ["O", 0.733, 0.8652, 0.9329], ["Al", 0.9896, 0.8749, 0.4701], ["O", 0.005, 0.1292, 0.6713], ["Al", 0.2368, 0.2483, 0.2522], ["O", 0.0704, 0.951, 0.7773], ["Al", 0.3588, 0.1011, 0.6397], ["Al", 0.102, 0.109, 0.7785], ["Al", 0.4748, 0.9628, 0.2029], ["Al", 0.6321, 0.6996, 0.4138], ["P", 0.1294, 0.6214, 0.9072], ["O", 0.3741, 0.9139, 0.8533], ["P", 0.3881, 0.8543, 0.7363], ["Al", 0.1335, 0.3967, 0.0225], ["O", 0.3658, 0.9878, 0.1008], ["Al", 0.0591, 0.1706, 0.0521], ["P", 0.9165, 0.3977, 0.1491], ["O", 0.8896, 0.3278, 0.2563], ["Al", 0.5288, 0.2386, 0.2331], ["O", 0.7725, 0.0519, 0.0386], ["O", 0.9496, 0.9258, 0.325], ["Al", 0.9607, 0.1531, 0.5328], ["O", 0.723, 0.3838, 0.4723], ["O", 0.0006, 0.082, 0.1518], ["O", 0.6019, 0.3606, 0.2965], ["O", 0.0056, 0.1619, 0.3904], ["Al", 0.0277, 0.5912, 0.5015], ["Al", 0.0668, 0.8767, 0.9095], ["O", 0.5671, 0.0858, 0.1949], ["O", 0.6802, 0.1999, 0.7488], ["O", 0.053, 0.7228, 0.8741], ["O", 0.1376, 0.9246, 0.4604], ["Al", 0.1084, 0.4936, 0.2648], ["Al", 0.5807, 0.0956, 0.7993], ["O", 0.3193, 0.0924, 0.4867], ["O", 0.9285, 0.8081, 0.6072], ["O", 0.1201, 0.3381, 0.287], ["O", 0.3019, 0.2931, 0.3893], ["O", 0.3827, 0.253, 0.1841], ["O", 0.1896, 0.2474, 0.0955], ["O", 0.5524, 0.8508, 0.1407], ["Al", 0.1659, 0.7587, 0.3615], ["P", 0.48, 0.5112, 0.0109], ["O", 0.7483, 0.7639, 0.7486], ["O", 0.7425, 0.7936, 0.3699], ["O", 0.5184, 0.44, 0.4781], ["O", 0.8044, 0.8564, 0.1318], ["O", 0.0632, 0.509, 0.9423], ["O", 0.0289, 0.7263, 0.4218], ["O", 0.8914, 0.5678, 0.5759], ["P", 0.8175, 0.9267, 0.0224], ["Al", 0.4008, 0.0233, 0.9591], ["O", 0.1962, 0.0997, 0.2886], ["O", 0.6284, 0.264, 0.0957], ["P", 0.3832, 0.2122, 0.446], ["O", 0.4272, 0.579, 0.1136], ["Al", 0.0417, 0.0546, 0.2865], ["O", 0.4308, 0.5611, 0.9022], ["O", 0.2904, 0.7399, 0.4547], ["O", 0.5518, 0.0698, 0.9475], ["O", 0.2866, 0.777, 0.6988], ["O", 0.3964, 0.9317, 0.3342], ["O", 0.1685, 0.9123, 0.0064], ["O", 0.2098, 0.585, 0.8088], ["O", 0.0208, 0.4832, 0.3955], ["O", 0.9166, 0.0025, 0.5328], ["Al", 0.6822, 0.3905, 0.0272], ["Al", 0.8159, 0.6996, 0.6218], ["Al", 0.4591, 0.4143, 0.618], ["Al", 0.2469, 0.8851, 0.1237], ["O", 0.3623, 0.3793, 0.738], ["O", 0.2098, 0.4715, 0.1318], ["Al", 0.2778, 0.6615, 0.5928], ["Al", 0.5357, 0.6876, 0.6239], ["O", 0.2052, 0.6638, 0.0047], ["Al", 0.4214, 0.7942, 0.4027], ["O", 0.4151, 0.5795, 0.6217], ["Al", 0.9528, 0.961, 0.6755], ["O", 0.0758, 0.1633, 0.9096], ["O", 0.4137, 0.2556, 0.5669], ["O", 0.5844, 0.3947, 0.7013], ["Al", 0.2614, 0.6198, 0.1363], ["P", 0.7379, 0.8867, 0.7988], ["O", 0.9301, 0.3077, 0.5182], ["Al", 0.9926, 0.3225, 0.373], ["O", 0.8114, 0.4296, 0.0842], ["O", 0.1842, 0.6316, 0.2708], ["P", 0.6856, 0.3363, 0.7576], ["O", 0.6639, 0.5572, 0.3617], ["O", 0.2405, 0.1511, 0.7255], ["O", 0.839, 0.9674, 0.7732], ["O", 0.3474, 0.1664, 0.943], ["Al", 0.478, 0.7236, 0.1706], ["O", 0.9867, 0.5097, 0.1731], ["O", 0.1854, 0.8786, 0.262], ["O", 0.9943, 0.3225, 0.0647], ["Al", 0.3335, 0.241, 0.8118], ["O", 0.5242, 0.7786, 0.5047], ["Al", 0.8288, 0.8577, 0.275], ["Al", 0.3157, 0.4844, 0.8345], ["O", 0.6321, 0.9538, 0.7656], ["O", 0.401, 0.9526, 0.6465], ["O", 0.9352, 0.9186, 0.9746], ["P", 0.6259, 0.4347, 0.4023], ["O", 0.4516, 0.1498, 0.7525], ["O", 0.1524, 0.5869, 0.5756], ["O", 0.6764, 0.6566, 0.5718], ["O", 0.4513, 0.3801, 0.0154], ["Al", 0.2494, 0.9866, 0.3747]]}, "run_times": ["r²SCAN and HSE06 on the channel's crystal in our DFT code (4 atoms): 11 s on 16 vCPUs (Intel Xeon).", "melt and quench of the insulator on the channel with PET-MAD, 10 runs (301 atoms): 725 to 1,901 s each on 16 vCPUs (AMD EPYC, Intel Xeon).", "r²SCAN relaxation of the stack in our DFT code, 10 runs (391 atoms): 341 to 1,658 s each on 16 vCPUs (AMD EPYC, Intel Xeon).", "melt, quench and vibrations of the glass with PET-MAD, on its energy's gradient, 6 runs (119 atoms): 1,978 to 2,913 s each on 4 vCPUs (Intel Xeon).", "r²SCAN relaxation of the glass in our DFT code, 6 runs (119 atoms): 115 to 256 s each on 16 vCPUs (AMD EPYC).", "levels of the glass in our DFT code, once with HSE06 and twice with dielectric-dependent PBE0, 6 runs (119 atoms): 164 to 231 s each on 16 vCPUs (AMD EPYC)."]}